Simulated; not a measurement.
{"material": "Hf0.5Zr0.5O2 with La on 6.25% of the cation sites, Ce on 3.12% of the cation sites and compensating vacancies on 1.56% of the O sites, stress-free", "series": ["Hf0.5Zr0.5O2 with 2 X on cation sites, 1 Ce on cation sites and 1 anion vacancy, in a cell of 32 formula units, stress-free: the element X changes", "Hf0.5Zr0.5O2 with 2 La on cation sites, 1 X on cation sites and 1 anion vacancy, in a cell of 32 formula units, stress-free: the element X changes", "Fluorite oxides with 2 La on cation sites, 1 Ce on cation sites and 1 anion vacancy, in a cell of 32 formula units, stress-free: the host changes", "Hf0.5Zr0.5O2 with 2n La on cation sites, n Ce on cation sites and n anion vacancies, in a cell of 32 formula units, stress-free: the number n changes"], "method": "Plane-wave PAW DFT in our DFT code, with static nuclei, in a neutral periodic cell of 32 formula units, Zr15Hf14La2CeO63. Structures were searched with the learned potential PET-MAD, which also proposed the steps, and relaxed on r²SCAN+rVV10's forces at the k-point (¼, ¼, ¼). Values in r²SCAN, PBEsol and LDA are each relaxed again in that functional, on its own lattice, and HSE06's are single points on the r²SCAN+rVV10 structures. Energies, gaps and charges are taken on four k-points that include Γ, after a search for lower electronic states, which also tries spin in the main method, and in the others if the gap is narrow. A gap is between the last filled and the first empty level there, a defect's included. The smooth cutoff is centred at 570 eV, or 510 eV in HSE06. The cell's edges are free and its angles held. The polar phase's long axis is a, its polar and spacer layers alternate along b, and its polar axis is c. Space groups are those of the pure oxides. The starting state was tested for a plateau by relaxing its atoms further, towards 0.001 eV/Å, and then its cell if they moved, and any fall of over 0.5 meV per formula unit was kept. The reversed states and any minimum on a route weren't tested so. The cations are in one fixed quasi-random arrangement. Coordinations are Hoppe's effective ones, with their weighted bond lengths. The dopants' and vacancies' sites aren't searched again in the reversed state, so it can differ in energy. Uniform reversal is a climbing elastic band on which the rows of anions along c are held in step, as is the ions' net shift along a and b. The atoms are otherwise free. A barrier is its top over the starting state. That top wasn't tested for a second unstable direction, so a lower way may lie beside it. The polarisation is half the charge that a reversal moves along c, by Berry phases. Those phases, and the images' and the reversed state's energies, are at (¼, ¼, ¼). The steepest slope is the field along c at which the band's own path would run downhill throughout. Nothing is relaxed in a field, so it only estimates the intrinsic coercive field. Real films switch by nuclei and moving walls, at lower fields. The free path holds no atoms, and its barrier depends on the cell's size. It was searched with PET-MAD, on which its way between the saddles rests. The other methods have only the saddle that is highest in the main one.", "known_errors": ["The checks against measurements give mean differences, for r²SCAN+rVV10 unless another method is named. Our marks were set beforehand. A value's is in brackets, and changes between compositions or stresses have to be within 50% of their size, with 80% going the right way.", "The polarisation by the tetragonal route, against spontaneous ones inferred from Y-doped HfO2 films: 12% off on 3 values (mark 20%). This met our marks.", "That polarisation, against √3 times the remanent one of (111) HfO2 films with Ce, Y or Zr: 2.1 times as large on 5 values (mark 20%); the changes are 46% off; 2 of 2 go the right way. This missed our marks. A remanent value counts only the part of a film that is polar and switches.", "The steepest slope of a uniform reversal's energy against its polarisation, on the route where it's least, against the coercive fields along c of (111) HfO2 films with Ce, Y or Zr: 7.7 times as large on 5 values (mark 50%). This missed our marks. Films switch by nuclei and moving walls.", "Barriers have no measured values. Other dopants weren't checked, nor the effects of vacancies or strain.", "VASP's r²SCAN+rVV10 differs by 4% on 22 barriers (of 74 meV per formula unit on average).", "In undoped crystals, on 24 barriers (of 106 meV per formula unit on average), the differences from the RPA are 5% for r²SCAN+rVV10, 7% for r²SCAN, 5% for PBEsol, 9% for LDA and 12% for HSE06.", "The free path is searched twice, the second time harder, and the lower sound one is kept. ", "Our DFT code warns that the Berry phases' mesh is coarse, but 2×2×4 k-points changed 15 polarisations by 0.3% at most.", "Another quasi-random arrangement of the dopants changed 48 uniform barriers by 11% on average, and 37 meV per formula unit at most."], "starting_state": {"r²SCAN+rVV10": {"a_b_c_A": [5.284, 5.08, 5.131], "volume_per_cation_site_A3": 34.43, "by_element": {"La": {"coordination": 6.7, "bond_A": 2.397, "bader_charge_e": 2.14}, "Hf": {"coordination": 6.6, "bond_A": 2.13, "bader_charge_e": 2.73}, "Zr": {"coordination": 6.6, "bond_A": 2.146, "bader_charge_e": 2.68}, "Ce": {"coordination": 6.9, "bond_A": 2.279, "bader_charge_e": 2.42}, "O": {"coordination": 3.3, "bond_A": 2.147, "bader_charge_e": -1.35}}, "mean_anion_shifts_from_fluorite_A": {"tetragonal_along_a": 0.336, "polar_along_c": 0.261, "antipolar_along_c": 0.261}}, "gap_eV": {"r²SCAN+rVV10": 2.35, "HSE06": 3.96}}, "uniform_reversal": {"by the tetragonal structure": {"motion": "The threefold oxygens go back through their fluorite sites, and the same layers end polar.", "barrier_meV_per_formula_unit": {"r²SCAN+rVV10": 49.7, "r²SCAN": 48.6, "PBEsol": 43.4, "HSE06": 45.8}, "polarisation_uC_per_cm2": {"r²SCAN+rVV10": 45.1, "r²SCAN": 43.5, "PBEsol": 45.5, "LDA": 46.6}, "steepest_slope_as_a_field_there_and_back_MV_per_cm": {"r²SCAN+rVV10": [15.6, 9.6], "r²SCAN": [16.0, 9.5], "PBEsol": [14.4, 9.4], "LDA": [13.9, 10.2]}, "reversed_state's_energy_meV_per_formula_unit": {"r²SCAN+rVV10": 34.5, "r²SCAN": 32.6, "PBEsol": 30.5, "LDA": 32.3}, "r²SCAN+rVV10": {"tetragonal_minimum": "a distorted one, in which only 43% of the Hf and Zr that could have eight bonds keep them", "anions'_mean_travel_against_the_cations_A": 0.502, "effective_charge_of_an_anion_over_that_travel_e": -1.96, "images": {"charge_switched_uC_per_cm2": [0.0, 6.0, 13.4, 23.0, 32.3, 41.1, 48.4, 54.6, 63.4, 75.0, 81.8, 86.7, 90.2], "energy_meV_per_formula_unit": [0.0, 13.1, 35.8, 44.0, 36.7, 9.9, 24.0, 42.8, 49.6, 44.8, 34.5], "largest_force_left_eV_per_A": 0.08}}, "top": {"r²SCAN+rVV10": {"a_b_c_A": [5.232, 5.127, 5.147], "volume_per_cation_site_A3": 34.51, "by_element": {"La": {"coordination": 7.6, "bond_A": 2.422, "bader_charge_e": 2.15}, "Hf": {"coordination": 6.3, "bond_A": 2.12, "bader_charge_e": 2.72}, "Zr": {"coordination": 6.6, "bond_A": 2.151, "bader_charge_e": 2.69}, "Ce": {"coordination": 7.2, "bond_A": 2.291, "bader_charge_e": 2.41}, "O": {"coordination": 3.2, "bond_A": 2.15, "bader_charge_e": -1.35}}, "mean_anion_shifts_from_fluorite_A": {"tetragonal_along_a": 0.305, "polar_along_c": -0.15, "antipolar_along_c": -0.125}}, "gap_eV": {"r²SCAN+rVV10": 2.47, "HSE06": 4.05}}}, "with the layers changing roles": {"motion": "The spacer layers turn polar as the polar ones turn into spacers. Halfway is the Pbcn structure, or the tetragonal one where the antipolar shift vanishes.", "barrier_meV_per_formula_unit": {"r²SCAN+rVV10": 45.1, "r²SCAN": 44.2, "PBEsol": 40.8, "HSE06": 41.2}, "polarisation_uC_per_cm2": {"r²SCAN+rVV10": 44.7, "r²SCAN": 43.0, "PBEsol": 45.1, "LDA": 46.6}, "steepest_slope_as_a_field_there_and_back_MV_per_cm": {"r²SCAN+rVV10": [9.8, 8.1], "r²SCAN": [9.6, 8.0], "PBEsol": [8.8, 7.6], "LDA": [8.2, 6.5]}, "reversed_state's_energy_meV_per_formula_unit": {"r²SCAN+rVV10": 17.6, "r²SCAN": 15.5, "PBEsol": 16.1, "LDA": 19.0}, "antipolar_shift_near_halfway_A": {"r²SCAN+rVV10": 0.03, "r²SCAN": 0.05, "PBEsol": 0.04, "LDA": 0.03}, "r²SCAN+rVV10": {"anions'_mean_travel_against_the_cations_A": 0.499, "effective_charge_of_an_anion_over_that_travel_e": -1.96, "images": {"charge_switched_uC_per_cm2": [0.0, 3.2, 6.9, 11.5, 16.9, 23.2, 33.4, 33.3, 47.4, 60.2, 64.4, 73.6, 79.2, 84.4, 89.4], "energy_meV_per_formula_unit": [0.0, 1.8, 7.1, 27.0, 35.3, 39.6, 39.6, 38.6, 44.4, 45.0, 38.8, 29.9, 21.4, 17.6], "largest_force_left_eV_per_A": 0.07}}, "top": {"r²SCAN+rVV10": {"a_b_c_A": [5.253, 5.121, 5.128], "volume_per_cation_site_A3": 34.48, "by_element": {"La": {"coordination": 7.1, "bond_A": 2.395, "bader_charge_e": 2.14}, "Hf": {"coordination": 6.4, "bond_A": 2.126, "bader_charge_e": 2.73}, "Zr": {"coordination": 6.2, "bond_A": 2.14, "bader_charge_e": 2.69}, "Ce": {"coordination": 7.3, "bond_A": 2.288, "bader_charge_e": 2.42}, "O": {"coordination": 3.2, "bond_A": 2.146, "bader_charge_e": -1.35}}, "mean_anion_shifts_from_fluorite_A": {"tetragonal_along_a": 0.285, "polar_along_c": -0.09, "antipolar_along_c": 0.094}}, "gap_eV": {"r²SCAN+rVV10": 2.54, "HSE06": 4.11}}}, "across the cation planes": {"motion": "The threefold oxygens go on through a plane of cations, by the Pbcm structure. That moves charge the opposite way to the other two routes.", "barrier_meV_per_formula_unit": {"r²SCAN+rVV10": 136.8, "r²SCAN": 147.8, "PBEsol": 137.8, "LDA": 136.7, "HSE06": 164.5}, "polarisation_uC_per_cm2": {"r²SCAN+rVV10": 68.6, "r²SCAN": 69.6, "PBEsol": 68.8, "LDA": 69.2}, "steepest_slope_as_a_field_there_and_back_MV_per_cm": {"r²SCAN+rVV10": [15.4, 15.5], "r²SCAN": [16.2], "PBEsol": [16.1, 16.1], "LDA": [16.5, 16.4]}, "reversed_state's_energy_meV_per_formula_unit": {"r²SCAN+rVV10": 0.2, "r²SCAN": 0.1, "PBEsol": 0.2, "LDA": 0.5}, "r²SCAN+rVV10": {"anions'_mean_travel_against_the_cations_A": 0.738, "effective_charge_of_an_anion_over_that_travel_e": -2.03, "images": {"charge_switched_uC_per_cm2": [0.0, 8.0, 18.5, 32.4, 49.3, 68.6, 87.8, 104.8, 118.2, 128.8, 137.1], "energy_meV_per_formula_unit": [0.0, 7.9, 36.1, 80.8, 120.6, 136.6, 119.8, 81.4, 40.1, 8.5, 0.2], "largest_force_left_eV_per_A": 0.04}}, "top": {"r²SCAN+rVV10": {"a_b_c_A": [5.313, 5.026, 5.051], "volume_per_cation_site_A3": 33.72, "by_element": {"La": {"coordination": 6.6, "bond_A": 2.416, "bader_charge_e": 2.13}, "Hf": {"coordination": 6.2, "bond_A": 2.116, "bader_charge_e": 2.71}, "Zr": {"coordination": 6.2, "bond_A": 2.13, "bader_charge_e": 2.67}, "Ce": {"coordination": 6.3, "bond_A": 2.276, "bader_charge_e": 2.39}, "O": {"coordination": 3.0, "bond_A": 2.123, "bader_charge_e": -1.34}}, "mean_anion_shifts_from_fluorite_A": {"tetragonal_along_a": 0.352, "polar_along_c": 0.621, "antipolar_along_c": 0.62}}, "gap_eV": {"r²SCAN+rVV10": 2.14, "HSE06": 3.67}}}}, "easiest_uniform_route": {"r²SCAN+rVV10": "with the layers changing roles", "r²SCAN": "with the layers changing roles", "PBEsol": "with the layers changing roles", "HSE06": "with the layers changing roles"}, "lowest_free_path_found": {"search": "PET-MAD relaxed 14 paths, towards 3 reversed states. The one that was kept, by its r²SCAN+rVV10 top, began as the route with the layers changing roles, taken as a moving front. It has 2 high summits in PET-MAD, of which r²SCAN+rVV10 refined 1.", "barrier_meV_per_formula_unit": {"r²SCAN+rVV10": 37.2, "r²SCAN": 36.8, "PBEsol": 32.6, "LDA": 29.6}, "r²SCAN+rVV10": {"barrier_eV_per_cell": 1.19, "barrier_over_the_lowest_uniform_one": 0.82, "rows_of_oxygen_at_the_top": {"under a fifth of the way": 2, "on their way": 7, "over four fifths of the way": 7}}, "top": {"r²SCAN+rVV10": {"a_b_c_A": [5.242, 5.124, 5.13], "volume_per_cation_site_A3": 34.45, "by_element": {"La": {"coordination": 7.3, "bond_A": 2.41, "bader_charge_e": 2.15}, "Hf": {"coordination": 6.3, "bond_A": 2.122, "bader_charge_e": 2.73}, "Zr": {"coordination": 6.4, "bond_A": 2.144, "bader_charge_e": 2.69}, "Ce": {"coordination": 7.5, "bond_A": 2.296, "bader_charge_e": 2.42}, "O": {"coordination": 3.2, "bond_A": 2.148, "bader_charge_e": -1.35}}, "mean_anion_shifts_from_fluorite_A": {"tetragonal_along_a": 0.267, "polar_along_c": -0.064, "antipolar_along_c": 0.097}}, "gap_eV": {"r²SCAN+rVV10": 2.63, "HSE06": 4.2}}}, "changes": {"from": "Hf0.5Zr0.5O2, stress-free", "the barrier to uniform reversal by the tetragonal structure, in meV per formula unit": {"r²SCAN+rVV10": -12.5, "r²SCAN": -12.5, "PBEsol": -15.8, "HSE06": -13.6, "methods_agree_on_the_sign": "yes"}, "the barrier to uniform reversal with the layers changing roles, in meV per formula unit": "Not compared, as the two cases' bands pass by different structures halfway.", "the barrier to uniform reversal across the cation planes, in meV per formula unit": {"r²SCAN+rVV10": -11.4, "r²SCAN": -14.0, "PBEsol": -14.6, "LDA": -11.6, "HSE06": -17.0, "methods_agree_on_the_sign": "yes"}, "the barrier on the lowest free path found, in meV per formula unit": {"methods_agree_on_the_sign": "yes", "note": "The two paths lead to different reversed states, by different routes, which the methods can rank differently."}, "the polarisation that reverses by the tetragonal structure, in μC/cm²": {"r²SCAN+rVV10": -8.7, "r²SCAN": -8.5, "PBEsol": -9.0, "LDA": -10.1, "methods_agree_on_the_sign": "yes"}, "the polarisation that reverses across the cation planes, in μC/cm²": {"r²SCAN+rVV10": 1.3, "r²SCAN": 1.1, "PBEsol": 1.8, "LDA": 2.5, "methods_agree_on_the_sign": "yes"}}, "r²SCAN+rVV10_structure_at_the_top_with_the_layers_changing_roles": {"cell_A": [[10.505, 0.0, 0.0], [0.0, 10.241, 0.0], [0.0, 0.0, 10.257]], "fractional_positions": {"La": "0.9960 0.9967 0.0161; 0.5025 0.5050 0.5206", "Hf": "0.0090 0.0025 0.5271; 0.9944 0.2638 0.7761; 0.0108 0.4925 0.5238; 0.9878 0.7569 0.2798; 0.2574 0.2535 0.5212; 0.2575 0.7625 0.5288; 0.4892 0.2478 0.2662; 0.4958 0.2562 0.7656; 0.5053 0.4976 0.0224; 0.4892 0.7591 0.2757; 0.7408 0.0193 0.7589; 0.7501 0.2568 0.0281; 0.7601 0.2686 0.5279; 0.7432 0.7434 0.0313", "Zr": "0.9861 0.2548 0.2767; 0.0053 0.5000 0.0301; 0.0127 0.7307 0.7525; 0.2368 0.9939 0.2735; 0.2442 0.0010 0.7700; 0.2577 0.2438 0.0148; 0.2501 0.4991 0.7804; 0.2610 0.7552 0.0267; 0.5140 0.0013 0.0197; 0.5019 0.0044 0.5177; 0.5010 0.7551 0.7690; 0.7447 0.0061 0.2759; 0.7462 0.5038 0.2765; 0.7498 0.5096 0.7786; 0.7578 0.7635 0.5257", "Ce": "0.2451 0.4984 0.2684", "O": "0.1611 0.1159 0.1294; 0.0778 0.1079 0.3724; 0.1651 0.1066 0.6154; 0.1044 0.1257 0.8632; 0.0970 0.3664 0.1459; 0.1352 0.3628 0.4040; 0.1062 0.3683 0.6477; 0.1517 0.3688 0.8973; 0.1541 0.6148 0.1181; 0.0861 0.6183 0.3849; 0.1513 0.6206 0.6363; 0.0938 0.6047 0.8766; 0.1089 0.8571 0.1560; 0.1436 0.8705 0.4024; 0.1080 0.8698 0.6432; 0.1509 0.8618 0.8877; 0.4110 0.1342 0.1236; 0.3337 0.1298 0.3794; 0.4124 0.1468 0.6233; 0.3509 0.1319 0.8752; 0.3569 0.3776 0.1306; 0.3858 0.3650 0.3875; 0.3486 0.3778 0.6503; 0.4060 0.3816 0.8887; 0.4090 0.6352 0.1393; 0.3454 0.6454 0.3910; 0.3898 0.6505 0.6515; 0.3483 0.6270 0.8965; 0.3543 0.8836 0.1495; 0.3934 0.8822 0.4004; 0.3565 0.8937 0.6444; 0.4102 0.8778 0.8990; 0.6584 0.1090 0.1269; 0.5822 0.1107 0.3689; 0.6556 0.1272 0.6208; 0.5982 0.1311 0.8801; 0.5987 0.3578 0.1419; 0.6503 0.3660 0.3917; 0.6232 0.3720 0.6636; 0.6563 0.3935 0.9087; 0.6583 0.5966 0.1235; 0.6033 0.6306 0.3657; 0.6583 0.6400 0.6485; 0.5994 0.6368 0.8942; 0.5982 0.8577 0.1385; 0.6468 0.8772 0.3989; 0.6050 0.8871 0.6513; 0.6886 0.8942 0.9039; 0.8928 0.1461 0.1406; 0.8314 0.1454 0.3855; 0.9103 0.1447 0.6306; 0.8458 0.1431 0.8777; 0.8493 0.3867 0.1454; 0.8935 0.3900 0.3994; 0.8619 0.3926 0.6489; 0.8997 0.3943 0.8943; 0.9043 0.6357 0.1372; 0.8392 0.6469 0.3829; 0.9055 0.6351 0.6230; 0.8531 0.6705 0.8788; 0.8449 0.8730 0.1511; 0.8959 0.8894 0.4030; 0.8623 0.8877 0.6653"}}, "run_times": ["tighter r²SCAN+rVV10 relaxations of the phases in our DFT code, 12 runs (95 atoms): 67 to 120 s each on 8 vCPUs (AMD EPYC 9755).", "one route's r²SCAN+rVV10 relaxations and elastic bands in our DFT code, with starts and steps from PET-MAD, 4 runs (95 atoms): 637 to 1,816 s each on 8 vCPUs (AMD EPYC 9755).", "a search for paths with PET-MAD, and its r²SCAN+rVV10 saddles in our DFT code, 2 runs (95 atoms): 918 to 1,629 s each on 16 vCPUs (Intel Xeon 6975P-C).", "r²SCAN+rVV10 single points in our DFT code, with a search for lower electronic states and Bader charges (95 atoms): 2,425 s on 8 vCPUs (AMD EPYC 9755).", "the phases, bands and saddle relaxed again in r²SCAN, in our DFT code, with steps from PET-MAD (95 atoms): 2,765 s on 8 vCPUs (AMD EPYC 9755).", "tighter r²SCAN relaxations of the phases in our DFT code (95 atoms): 279 s on 8 vCPUs (AMD EPYC 9755).", "r²SCAN single points in our DFT code, with a search for lower electronic states (95 atoms): 920 s on 8 vCPUs (AMD EPYC 9755).", "the phases, bands and saddle relaxed again in PBEsol, in our DFT code, with steps from PET-MAD (95 atoms): 3,903 s on 8 vCPUs (AMD EPYC 9755).", "tighter PBEsol relaxations of the phases in our DFT code (95 atoms): 217 s on 8 vCPUs (Intel Xeon 6975P-C).", "PBEsol single points in our DFT code, with a search for lower electronic states (95 atoms): 546 s on 8 vCPUs (AMD EPYC 9755).", "the phases, bands and saddle relaxed again in LDA, in our DFT code, with steps from PET-MAD (95 atoms): 1,882 s on 8 vCPUs (AMD EPYC 9755).", "tighter LDA relaxations of the phases in our DFT code (95 atoms): 160 s on 8 vCPUs (AMD EPYC 9755).", "LDA single points in our DFT code, with a search for lower electronic states (95 atoms): 503 s on 8 vCPUs (AMD EPYC 9755).", "HSE06 single points in our DFT code, with a search for lower electronic states (95 atoms): 101 s on one H100.", "r²SCAN+rVV10 single points in our DFT code, with a search for lower electronic states and Berry phases (95 atoms): 2,977 s on 8 vCPUs (AMD EPYC 9755).", "r²SCAN single points in our DFT code, with a search for lower electronic states and Berry phases (95 atoms): 3,552 s on 8 vCPUs (AMD EPYC 9755).", "PBEsol single points in our DFT code, with a search for lower electronic states and Berry phases (95 atoms): 1,698 s on 8 vCPUs (AMD EPYC 9755).", "LDA single points in our DFT code, with a search for lower electronic states and Berry phases (95 atoms): 1,825 s on 8 vCPUs (AMD EPYC 9755).", "r²SCAN+rVV10 single points in our DFT code, with a search for lower electronic states, 2 runs (95 atoms): 246 to 318 s each on 8 vCPUs (AMD EPYC 9755)."]}